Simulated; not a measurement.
{"formula": "CsNdO2", "space_group": "P6_3/mmc", "property": "surface energy and band edges", "of": {"face": "(0 0 0 1)", "termination": "half a plane of Cs, with O at 2.27 Å beneath it as cut"}, "method": {"name": "r²SCAN on a slab, with HSE06 for the band edges that are marked so", "program": "our DFT code", "known_error": "In our tests on ten faces, ionisation energies were on average 0.4 eV off in HSE06 and 0.8 in r²SCAN, and up to 1.1 and 1.7 too low (MgO), and seven faces' affinities 0.3 and 0.4 eV off on average, and up to 0.9 and 1.2; the surface energy is untested."}, "notes": ["The cut leaves half of one plane on each side, and a face that ends in a whole plane can have very different values.", "The cut breaks 25.5 Cs–O (3.11 Å) bonds per nm², for the two new faces together.", "The band edges leave out the 4f levels of Nd, which may really lie in the gap and set the ionisation energy or the affinity.", "The slab is bare and stoichiometric. A learned potential (PET-OMat) chose its cut and starting positions, from which r²SCAN relaxed it, with its middle held. A reconstruction may have been missed.", "The remaining notes are on the crystal's structure and ground state.", "Nd is calculated as trivalent, with its 4f electrons held in the core, so their moment and levels are left out. Its PAW file is pslibrary's, regenerated with an added f projector that was set by agreement with VASP.", "The gap in r²SCAN is usually too narrow, but the 4f levels that are left out, above all Pr's and Tb's, can really lie inside a wide gap, and make the real one narrower still."], "caution": "The crystal's structure or ground state is in some doubt; see the notes after the results.", "values": {"surface_energy_J_per_m2": 0.38, "ionisation_energy_eV": 2.18, "electron_affinity_eV": -1.18, "ionisation_energy_hse06_eV": 2.78, "electron_affinity_hse06_eV": -1.47, "tensile_surface_stress_averaged_over_directions_N_per_m": 0.6, "outer_atoms_move_out_from_slab_middle_A": {"Cs": -0.32}}, "structure": {"cell": {"a": 3.684, "c": 13.791}, "sites": [["Cs", "2c", "1/3", "2/3", 0.25], ["Nd", "2a", 0, 0, 0], ["O", "4f", "1/3", "2/3", 0.5855]], "relaxed_in": "r²SCAN", "starting_structure": "a measured one from the Crystallography Open Database", "slab": {"atoms": 32, "thickness_A": 27.6, "surface_cell": {"a": 3.68, "b": 6.38, "gamma": 90.0}}}, "ground_state": {"method": "r²SCAN", "program": "our DFT code", "energy_above_hull_meV_per_atom": 0, "magnetic_order_without_4f_moments": "none"}, "notes_on_the_results": {"notes": ["The slab's lowest empty level lies 1.5 eV below the crystal's conduction band. It isn't counted as a state of the face, since it is bound by under 0.7 eV, if at all, and so probably spreads into the vacuum.", "The remaining notes are on the crystal's structure and ground state.", "Only estimates put some other structures of this formula higher, so one may still be lower. They rest partly on a stored DFT result in VASP's r²SCAN, shifted by a fit to the scale of our DFT code's r²SCAN, and partly on a structure that a learned potential relaxed, and DFT didn't."]}, "run_times": {"this_property": ["The learned potential PET-OMat, first guess at the structure, which DFT may not use (8 atoms): 7 s on 4 vCPUs (Intel Xeon).", "The learned potential PET-OMat, screening and relaxations of candidate slabs, 3 runs (at most 128 atoms): from 59 s (1 face) to 10 min (13 faces) on 16 vCPUs (AMD EPYC), summing to 13 min.", "Our DFT code, r²SCAN relaxation in a fixed cell (16 atoms, 15 k-points, cell with vacuum, 4 steps): 25 s on 4 vCPUs (Intel Xeon).", "Our DFT code, r²SCAN relaxation in a fixed cell, 5 runs (cell with vacuum): from 23 s (32 atoms, 10 k-points, 4 steps) to 63 s (48 atoms, 6 k-points, 7 steps) on 16 vCPUs (Intel Xeon), summing to 3.8 min.", "Our DFT code, r²SCAN single point, 7 runs: from 12 s (8 atoms, 96 k-points) to 76 s (32 atoms, 12 k-points, cell with vacuum) on 4 vCPUs (Intel Xeon), summing to 3.7 min.", "Our DFT code, r²SCAN single point, 4 runs (cell with vacuum): from 26 s (32 atoms, 24 k-points) to 45 s (72 atoms, 8 k-points) on 16 vCPUs (Intel Xeon), summing to 2.5 min.", "Our DFT code, r²SCAN single point with band energies, 3 runs (cell with vacuum): from 64 s (32 atoms, 24 k-points, bands at 26 k-points) to 85 s (48 atoms, 12 k-points, bands at 21 k-points) on 16 vCPUs (Intel Xeon), summing to 3.7 min.", "Our DFT code, r²SCAN single point with band energies, 2 runs (8 atoms, bands at 1 k-point): 4 s (50 k-points) and 5 s (72 k-points) on 4 vCPUs (Intel Xeon).", "Our DFT code, HSE06 single point with band energies (8 atoms, 50 k-points, bands at 3 k-points): 34 s on 16 vCPUs (Intel Xeon).", "Our DFT code, HSE06 single point, 2 runs (cell with vacuum): 2.5 min (16 atoms, 8 k-points) and 12 min (48 atoms, 2 k-points) on 16 vCPUs (Intel Xeon).", "Together these used 11 vCPU-hours.", "These runs were for 3 cuts of its faces together."]}}